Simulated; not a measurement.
{"formula": "TlFe3F9", "space_group": "Amm2", "property": "orbital make-up of the electronic states", "method": {"name": "r²SCAN+U (U = 2.5 eV on Fe), with Löwdin's projections of the states", "program": "our DFT code", "known_error": "In our tests on eleven compounds of Cr to Ni, VASP's U, which acts on other orbitals than our DFT code's, gave the d states 1 to 9 points more of the valence edge, in one made the lowest empty state another band's, and moved the d states' centre up by up to 0.4 eV and the anion's p down by up to 0.6 in the five where those were compared, while another choice of orbitals often changes a share by 10 to 60% of itself."}, "notes": ["Our DFT code projects the states on free atoms' orbitals, made orthogonal by Löwdin's method, and our own script averages over energy, so counts and shares are approximate.", "A shell's centre is the mean energy of the middle 80% of its filled states, over all its element's atoms, and its marks are the means around their 10% and 90% points. Its count includes its share of the bonds, so a formally empty shell has one too.", "What a shell has below the lowest energy that is counted, as in the 2s bands of N, O and F, is left out, so its count can be short.", "Energies are from the valence-band top, and states are counted down to −12 eV, or −17 for Tl 6s. A shell may have gaps between its marks, so its centre is a mean and needn't be a level. Weight in a distant band can pull a mark far out, and the centre too.", "The U lowers the filled states of the shell that it acts on and raises the empty ones, so these figures depend on its size.", "The shares of the highest filled and the lowest empty state are means over any states that are degenerate with them. Those within 0.3 eV can differ, since a flatter band nearby can outweigh that state.", "The rest of the states lies in shells that aren't named, such as most elements' outer s, or in no orbital, as between the atoms. Most metals' empty p shells aren't projected on, so their neighbours' counts and shares take in part of that weight.", "These states are calculated without spin–orbit coupling, which would split Tl 6p.", "The remaining notes are on the crystal's structure and ground state.", "In our tests on five chlorides and bromides, the gap in r²SCAN with a U was up to 1.5 eV too narrow. We have tested no fluoride, whose gap may be several eV too narrow.", "r²SCAN+U can choose the wrong magnetic order, or give one to a crystal that really has none.", "With a U, an order of the d orbitals can distort a crystal far more than it really does."], "caution": "The crystal's structure or ground state is in some doubt; see the notes after the results.", "structure": {"cell": {"a": 3.898, "b": 13.078, "c": 7.62}, "sites": [["Tl", "2a", 0, 0, 0], ["Fe", "2b", 0.5, 0, 0.4098], ["Fe", "4e", 0.5, 0.2476, 0.6528], ["F", "2a", 0, 0, 0.3744], ["F", "4d", 0, 0.2462, 0.1515], ["F", "4e", 0.5, 0.1054, 0.1884], ["F", "4e", 0.5, 0.1061, 0.6109], ["F", "4e", 0.5, 0.2209, 0.9026]], "relaxed_in": "r²SCAN+U (U = 2.5 eV on Fe)", "starting_structure": "a calculated one from the Alexandria database"}, "values": {"filled_shells": {"Tl 6s": {"electrons_per_atom": 1.9, "centre_eV": -4.33, "lower_mark_eV": -6.7, "upper_mark_eV": -3.0}, "Tl 6p": {"electrons_per_atom": 0.4, "centre_eV": -5.18, "lower_mark_eV": -6.9, "upper_mark_eV": -3.2}, "Fe 3d": {"electrons_per_atom": 5.7, "centre_eV": -6.46, "lower_mark_eV": -9.5, "upper_mark_eV": -1.7}, "F 2p": {"electrons_per_atom": 5.7, "centre_eV": -5.41, "lower_mark_eV": -7.8, "upper_mark_eV": -3.9}}, "shares_within_0.3_eV_of_the_valence_band_top_percent": {"Fe 3d": 95, "F 2p": 5, "the rest": 1}, "shares_within_0.3_eV_of_the_conduction_band_bottom_percent": {"Fe 3d": 92, "F 2p": 7}, "shares_of_the_highest_filled_state_percent": {"Fe 3d": 94, "F 2p": 5, "the rest": 1}, "shares_of_the_lowest_empty_state_percent": {"Fe 3d": 93, "F 2p": 6, "the rest": 1}}, "ground_state": {"method": "r²SCAN+U", "program": "our DFT code", "energy_above_hull_meV_per_atom": 6, "magnetic_order": "antiferromagnetic"}, "notes_on_the_results": {"notes": ["The remaining notes are on the crystal's structure and ground state.", "The crystal's relaxation began in space group P6/mmm with 13 atoms in the primitive cell, and didn't keep that symmetry.", "The electrons with a U may settle in several states, and this is the lowest that a search found in this cell."]}, "run_times": {"this_property": ["Our DFT code, r²SCAN+U single point with density of states (26 atoms, 5×5×5 k-mesh, 9×9×9 k-mesh for the density of states, spin-polarised): 5.6 min on 16 vCPUs (Intel Xeon)."]}}